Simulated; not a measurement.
{"formula": "MoRu3", "space_group": "P-6m2", "property": "dilute substitutional solute", "of": {"solute": "Al"}, "method": {"name": "r²SCAN supercell, relaxed in a fixed cell and corrected for its strain", "program": "dft", "known_error": "In pure non-magnetic metals, plain r²SCAN missed 22 measured heats of solution by 0.13 eV on average and up to 0.5, 32 changes of volume by 0.6 Å³ and up to 3.8, with transition metals' the worst, and 18 bindings with a vacancy by 0.07 eV and up to 0.2, and all three heats at saturation were 0.3 to 0.7 eV too high; no compound was checked."}, "notes": ["One atom of Al took the place of one of Ru or Mo in a supercell of 48 atoms that repeats every 9.5 Å, and the atoms were relaxed in the fixed cell. Each of three unlike sites was calculated.", "No site between the atoms was calculated. Each relaxation kept its starting symmetry, so a lower form with less would have been missed. Zero-point motion and the entropy of vibrations are left out.", "An element's sites are numbered in the order in which the structure lists them."], "caution": "The crystal's structure or ground state is in some doubt; see the notes after the results.", "structure": {"cell": {"a": 2.729, "c": 8.698}, "sites": [["Mo", "1a", 0, 0, 0], ["Ru", "1b", 0, 0, 0.5], ["Ru", "2h", "1/3", "2/3", 0.2559]], "relaxed_in": "r²SCAN", "starting_structure": "an ordered model of a disordered alloy, made by putting other elements into a structure from the Materials Project or the Crystallography Open Database and relaxing it with the learned potential PET-OMat"}, "values": {"replaces": "Ru", "site": ["Ru", "1b", 0, 0, 0.5], "heat_of_solution_from_its_element_eV": -1.0, "chemical_potential_of_the_replaced_atom_for_that_heat_from_its_element_eV": -0.04, "heat_of_solution_at_saturation_eV": 0.64, "change_of_volume_Å3_per_solute_atom": 0.6}, "ground_state": {"method": "r²SCAN", "program": "dft", "energy_above_hull_meV_per_atom": 108, "magnetic_order": "none"}, "notes_on_the_results": {"notes": ["Its heat of solution on Ru1 is −1.00 eV, counted from fcc Al (space group Fm-3m), so dissolving it gives off heat. That is for the growth of the host that favours the solute most, with a chemical potential, counted from the element at 0 K, of −0.04 eV for Ru, in equilibrium with elemental Mo. It would be −0.93 eV on Mo and −0.77 eV on Ru2, in the growth that favours each. At saturation the heat on Ru1 is 0.64 eV, with chemical potentials, counted from the elements at 0 K, of −1.64 eV for Al and −0.04 eV for Ru, in equilibrium with elemental Mo and solid MoRu₄Al₃ from Alexandria. That heat depends on how stable solid MoRu₄Al₃ really is, for which only a predicted structure was used. The higher that is, the less dissolves. The host lies 88 meV per atom above its competing phases, which set the chemical potentials. Its own atoms' are on average that much higher, and one element's may be several times that, which would shift the heats.", "Relaxing moves the nearest atoms: 12 Ru by 0.03 Å outwards on average. By the cell's stress and the host's bulk modulus, each atom of Al would swell the crystal by 0.6 Å³, or 5% of a mean atom's volume. No moment was put on the solute.", "The remaining notes are on the crystal's structure and ground state.", "The crystal lies 108 meV per atom above another structure of this formula, one from the Materials Project in space group P6_3/mmc."]}, "run_times": {"this_property": ["Choice of a supercell: 4 s on 16 vCPUs (AMD EPYC).", "r²SCAN single point, 8 runs: from 11 s (4 atoms, 2,592 k-points) to 6.3 min (48 atoms, 25 k-points, spin-polarised) on 4 vCPUs, summing to 21 min.", "r²SCAN single point (48 atoms, 6×6×6 k-mesh): 2.0 min on 16 vCPUs (AMD EPYC).", "r²SCAN relaxation in a fixed cell, 2 runs (48 atoms, 25 k-points, 5 steps): 21 to 27 s each on 16 vCPUs (AMD EPYC).", "r²SCAN relaxation in a fixed cell (48 atoms, 25 k-points, 5 steps): 4 s on one H100 GPU.", "r²SCAN relaxation in a fixed cell, 3 runs (48 atoms, 25 k-points): from 68 s to 79 s (both of those: 4 steps) on 4 vCPUs, summing to 3.7 min.", "Together these used 2.4 vCPU-hours and 4 s of an H100.", "Its runs, timed or not, include those on the perfect crystal, but not any shared ones behind its elements' energies and its competing phases."]}}